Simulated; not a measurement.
{"formula": "Zr3Rh", "space_group": "Cmcm", "property": "orbital make-up of the electronic states", "method": {"name": "r²SCAN, with Löwdin's projections of the states", "program": "our DFT code", "known_error": "In our tests on 61 crystals, our DFT code and VASP agreed within 0.05 eV on a centre and 1 point on a share nine times in ten, but another choice of orbitals often changes a share by 10 to 60% of itself, and typically moves a centre by 0.1 eV, or by 0.3 for an early metal's d and 0.7 for a metal's p."}, "notes": ["Our DFT code projects the states on free atoms' orbitals, made orthogonal by Löwdin's method, and our own script averages over energy, so counts and shares are approximate.", "A shell's centre is the mean energy of the middle 80% of its filled states, over all its element's atoms, and its marks are the means around their 10% and 90% points. Its count includes its share of the bonds, so a formally empty shell has one too.", "Energies are from the Fermi level, and states are counted down to −12 eV, or −17 for Zr 4d. A shell may have gaps between its marks, so its centre is a mean and needn't be a level. Weight in a distant band can pull a mark far out, and the centre too.", "Densities of states are of both spins, and are converged to about 5%, except beside narrow peaks and in dips. Those at the Fermi level are averaged over about 0.1 eV, so beside a steep edge they take in its tail.", "The rest of the states lies in shells that aren't named, such as most elements' outer s, or in no orbital, as between the atoms. Most metals' empty p shells aren't projected on, so their neighbours' counts and shares take in part of that weight."], "structure": {"cell": {"a": 3.298, "b": 10.888, "c": 9.297}, "sites": [["Zr", "4c", 0, 0.0784, 0.25], ["Zr", "8f", 0, 0.368, 0.0488], ["Rh", "4c", 0, 0.7788, 0.25]], "relaxed_in": "r²SCAN", "starting_structure": "a calculated one from the Alexandria database"}, "values": {"filled_shells": {"Zr 4d": {"electrons_per_atom": 3.0, "centre_eV": -1.6, "lower_mark_eV": -3.7, "upper_mark_eV": -0.2}, "Rh 4d": {"electrons_per_atom": 8.3, "centre_eV": -3.18, "lower_mark_eV": -3.9, "upper_mark_eV": -1.6}}, "states_at_the_fermi_level_per_eV_per_atom": 0.98, "mean_states_per_eV_per_atom_in_ranges_from_the_fermi_level": {"−1.5 to 0 eV": 1.08, "−0.3 to 0 eV": 1.22, "0 to 0.3 eV": 0.86, "0 to 1.5 eV": 0.9}, "shares_at_the_fermi_level_percent": {"Zr 4d": 77, "Rh 4d": 8, "the rest": 15}, "states_at_the_fermi_level_per_eV_per_atom_of_its_element": {"Zr 4d": 1.0, "Rh 4d": 0.31}}, "ground_state": {"method": "r²SCAN", "program": "our DFT code", "energy_above_hull_meV_per_atom": 0, "magnetic_order": "none"}, "notes_on_the_results": {"notes": ["Within 1.5 eV of the Fermi level the density of states, per eV and atom and averaged over about 0.1 eV, is highest (1.42) at −0.50 eV. It stays above half of that from −0.97 to +0.58 eV. Within 1.5 eV of the Fermi level it is lowest (0.59) at the lower end of that range."]}, "run_times": {"this_property": ["Our DFT code, r²SCAN single point with density of states (8 atoms, 484 k-points, 3,087-point k-mesh for the density of states): 31 s on 16 vCPUs (AMD EPYC)."]}}